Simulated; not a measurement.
{"formula": "ZnGeN2", "space_group": "I-42d", "property": "thermal expansion", "method": {"name": "the quasi-harmonic approximation to first order (Grüneisen's relation), by finite displacements in r²SCAN", "program": "The DFT code for the forces and stresses, with our own scripts for the phonons and their sums", "known_error": "In our test of r²SCAN on 31 insulators without moments, mostly simple and all bonded in three dimensions, the mean coefficient near 300 K was typically 9% from the measured one, and nine in ten were within 20%, while the seven whose axes were compared, all uniaxial, were typically 1 × 10⁻⁶/K off along an axis and 4 at worst, which a crystal that expands more may exceed."}, "notes": ["The phonons are frozen waves at 3 special wavevectors, in supercells of up to 32 atoms, with the crystal pulled and pushed by up to 0.8%.", "The modes and the stiffness are kept as at 0 K, so above 300 K a real crystal's coefficient usually rises further than these do.", "The full quasi-harmonic approximation, which lets the crystal soften as it swells and here, as a simplification, takes each frequency as a straight line in the strain, tends to overshoot in insulators.", "The listed modes are at the volume of 0 K, and their Grüneisen parameters are for pressure from all sides. A single mode's is less sure than a group's, above all at a low frequency.", "Left out are defects, melting and other changes of phase, and any anharmonicity beyond the modes' shift with strain.", "A mean coefficient is over the directions, and at one temperature unless a range is named. The bulk moduli are Reuss's bound. Those at 0 and 300 K are the static lattice's at those temperatures' volumes, so they have only the softening that comes from swelling. The modes are grouped by frequency, and their Grüneisen parameters are weighted by heat capacity. Those, the thermal pressures and any compliances are at the volume of 0 K with zero-point motion, and the mean coefficient is the thermal pressure over three times the modulus there.", "Wavevectors q are in the reciprocal axes of the conventional cell.", "The remaining notes are on the crystal's structure and ground state.", "The gap in r²SCAN is typically 20 to 30% too narrow, by our tests."], "structure": {"cell": {"a": 4.552, "c": 8.742}, "sites": [["Zn", "4a", 0, 0, 0], ["Ge", "4b", 0, 0, 0.5], ["N", "8d", 0.2823, 0.25, 0.125]], "relaxed_in": "r²SCAN", "starting_structure": "a calculated one from the Alexandria database"}, "values": {"mean_linear_expansion_at_300_K_1e-6_per_K": 4.4, "expansion_by_axis_at_300_K_1e-6_per_K": {"a": 5.3, "b": 5.3, "c": 2.7}, "thermal_pressure_by_axis_at_300_K_MPa_per_K": {"a": 2.5, "b": 2.5, "c": 2.2}, "compliances_at_0_K_per_TPa": {"S11 + S12": 4.23, "S13": -2.38, "S33": 6.52}, "mean_linear_expansion_by_temperature_1e-6_per_K": {"100 K": 1.1, "200 K": 3.0, "300 K": 4.4, "400 K": 5.3, "500 K": 5.8, "700 K": 6.3, "1000 K": 6.6, "1300 K": 6.7}, "mean_linear_expansion_from_300_to_1000_K_1e-6_per_K": 6.0, "fully_quasi_harmonic_expansion_at_300_K_1e-6_per_K": 4.5, "mean_gruneisen_parameter_at_300_K": 0.94, "mean_frequency_by_half_of_the_modes_cm-1": {"lower": 201, "upper": 624}, "gruneisen_parameter_by_half_of_the_modes": {"lower": 0.7, "upper": 1.4}, "part_of_mean_expansion_by_half_of_the_modes_1e-6_per_K": {"lower": 2.1, "upper": 2.3}, "thermal_pressure_at_300_K_MPa_per_K": 2.4, "zero_point_swelling_percent_of_volume": 0.71, "volume_at_300_K_Å3_per_atom": 11.42, "density_at_300_K_g_per_cm3": 6.03, "static_bulk_modulus_GPa": 187, "bulk_modulus_at_0_K_GPa": 182, "bulk_modulus_at_300_K_GPa": 181, "heat_capacity_at_constant_pressure_at_300_K_J_per_K_mol_atoms": 17.8, "specific_heat_at_300_K_J_per_g_K": 0.429, "calculated_wavevectors": [{"at": "q = (1/4, 1/4, 1/2)", "percent_of_zone": 50.0, "modes_as_cm-1_and_gruneisen_parameter": [[98, -0.1], [105, 0.0], [153, 0.4], [153, 0.6], [167, 0.4], [184, 1.06], [196, 1.0], [208, 0.64], [230, 1.18], [288, 1.16], [305, 1.06], [323, 0.97], [469, 1.56], [479, 1.55], [515, 1.44], [532, 1.39], [594, 1.45], [603, 1.38], [649, 1.31], [657, 1.27], [722, 1.3], [724, 1.31], [764, 1.23], [778, 1.19]]}, {"at": "q = (1/4, 1/4, 0)", "percent_of_zone": 25.0, "modes_as_cm-1_and_gruneisen_parameter": [[82, -0.3], [115, 0.6], [150, 0.3], [151, 0.6], [174, 0.97], [180, 0.87], [183, 1.13], [197, 0.88], [233, 0.88], [280, 1.04], [308, 1.03], [338, 0.97], [471, 1.56], [483, 1.5], [513, 1.4], [539, 1.36], [589, 1.42], [596, 1.46], [653, 1.31], [663, 1.3], [726, 1.27], [727, 1.31], [759, 1.24], [778, 1.19]]}, {"at": "q = (1/4, 1/4, 1)", "percent_of_zone": 25.0, "modes_as_cm-1_and_gruneisen_parameter": [[137, 0.4], [137, 0.4], [140, 0.4], [140, 0.4], [170, 0.74], [170, 0.74], [191, 0.54], [191, 0.54], [275, 1.17], [275, 1.17], [307, 1.07], [307, 1.07], [474, 1.58], [474, 1.58], [522, 1.42], [522, 1.42], [602, 1.39], [602, 1.39], [653, 1.28], [653, 1.28], [719, 1.32], [719, 1.32], [773, 1.21], [773, 1.21]]}]}, "measured": ["Measured on ZnGeN2 (Pna21): volume 11.40 Å³/atom (diffraction)."], "ground_state": {"method": "r²SCAN", "program": "dft", "energy_above_hull_meV_per_atom": 6, "magnetic_order": "none"}, "notes_on_the_results": {"notes": ["As a check, a set that samples the zone more coarsely (3 special wavevectors, in supercells of up to 16 atoms) gives a mean coefficient of 4.4 × 10⁻⁶/K and a mean Grüneisen parameter of 0.94, both at 300 K. Along an axis the two sets' coefficients differ by up to 0.1 × 10⁻⁶/K. Both sets were chosen by the learned potentials PET-OMAD and PET-MAD, which give 3.7 and 4.7 × 10⁻⁶/K for the mean coefficient at 300 K, on structures that the potentials relaxed and DFT didn't.", "In the coarser set of wavevectors, the Grüneisen parameters of the groups of modes differ by up to 0.01, and their mean frequencies by up to 1%.", "Modes with a negative Grüneisen parameter cancel under 1% of what the rest adds to the mean coefficient. In the coarser set that share is 1%.", "In DFT the crystal has no imaginary mode at the wavevectors that were calculated for these numbers, near the volume that zero-point motion gives it. It is stable throughout the zone in the learned potentials PET-OMAD, PET-MAD and PET-OMat, on structures that the potentials relaxed and DFT didn't.", "A separate calculation of its harmonic spectrum, by frozen waves, found no imaginary mode at its own wavevectors.", "The remaining notes are on the crystal's structure and ground state.", "The crystal lies 6 meV per atom above another structure of this formula, a measured one (COD 1528213) in space group Pna2_1."]}, "run_times": {"this_property": ["The learned potential PET-OMAD, relaxation, and quasi-harmonic phonons in supercells (8-atom unit cell): 2.4 min on 4 vCPUs (AMD EPYC).", "The learned potential PET-MAD, relaxation, and quasi-harmonic phonons in supercells (8-atom unit cell): 3.0 min on 4 vCPUs (AMD EPYC).", "The learned potential PET-OMat, relaxation, and quasi-harmonic phonons in supercells (8-atom unit cell): 2.5 min on 4 vCPUs (AMD EPYC).", "r²SCAN single point, 12 runs (8 atoms, 245 k-points): 7 to 10 s each on 4 vCPUs (Intel Xeon), summing to 1.7 min.", "r²SCAN single point, 188 runs: from 6 s (16 atoms, 128 k-points) to 52 s (32 atoms, 72 k-points) on 16 vCPUs, summing to 63 min.", "Together these used 17 vCPU-hours."]}}